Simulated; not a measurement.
{"formula": "BiCuTeO6", "space_group": "P2/c", "property": "electronic permittivity and Born charges", "method": {"name": "HSE06 perturbation theory, with the ions held, on the structure from r²SCAN, in its magnetic order", "program": "dft", "known_error": "In our tests of HSE06 on 15 magnetic insulators, beside four in which it gave no value or didn't finish, the electronic permittivity was typically 6% from the measured one, and no crystal's mean error was much over 10%, except in two compounds of Eu, whose values were 20 and 51% too high."}, "notes": ["The indices and the reflectance, at normal incidence, hold well below the gap and above the vibrations, and the polarisability is by Clausius and Mossotti's relation. A single permittivity is a mean over directions, and the single index and the reflectance follow from the mean electronic permittivity. The principal indices are listed lowest first, and the birefringence is their spread.", "Tensors have x along a and y in the plane of a and b, and a Born tensor is that of the atom at its site's listed position, with a row for each direction of the field. An element's sites are numbered in the structure's order.", "The structure's stability wasn't tested in HSE06.", "The values leave out spin–orbit coupling.", "The remaining notes are on the crystal's structure and ground state.", "r²SCAN binds monovalent Cu in oxides too weakly against divalent Cu and the metal, by about 0.1 eV for each Cu atom in our test against measurement. So it makes Cu₂O unstable against CuO and Cu, though the real one is stable.", "r²SCAN can choose the wrong magnetic order, or give one to a crystal that really has none."], "caution": "Some of these results are doubtful; see the notes after them.", "structure": {"cell": {"a": 5.671, "b": 9.587, "c": 10.22, "beta": 115.92}, "sites": [["Bi", "2e", 0, 0.1407, 0.25], ["Bi", "2f", 0.5, 0.6634, 0.25], ["Cu", "4g", 0.2638, 0.3102, 0.0416], ["Te", "2e", 0, 0.4631, 0.25], ["Te", "2f", 0.5, 0.9921, 0.25], ["O", "4g", 0.2069, 0.4671, 0.1424], ["O", "4g", 0.2177, 0.3139, 0.374], ["O", "4g", 0.2408, 0.3954, 0.8731], ["O", "4g", 0.2483, 0.1444, 0.1354], ["O", "4g", 0.2838, 0.1473, 0.6247], ["O", "4g", 0.2993, 0.0033, 0.3629]], "relaxed_in": "r²SCAN", "starting_structure": "a guess, made by putting other elements into a known structure and scaling its cell"}, "values": {"electronic_permittivity": 4.45, "refractive_index": 2.11, "principal_refractive_indices": [1.925, 2.138, 2.252], "birefringence": 0.327, "reflectance_below_the_gap": 0.127, "electronic_polarisability_Å3_per_formula_unit": 16.0, "electronic_permittivity_tensor": [[4.52, 0, -0.21], [0, 5.07, 0], [-0.21, 0, 3.76]], "born_charges_e": [{"site": "Bi1", "mean": 4.62, "tensor": [[5.79, 0, -0.03], [0, 4.78, 0], [-0.4, 0, 3.3]]}, {"site": "Bi2", "mean": 4.65, "tensor": [[4.4, 0, -0.38], [0, 6.55, 0], [-0.38, 0, 3.02]]}, {"site": "Cu", "mean": 2.18, "tensor": [[1.74, 0.13, -0.43], [0.12, 2.29, -0.38], [-0.42, -0.55, 2.52]]}, {"site": "Te1", "mean": 5.1, "tensor": [[5.41, 0, -0.11], [0, 5.65, 0], [-0.08, 0, 4.22]]}, {"site": "Te2", "mean": 5.18, "tensor": [[5.91, 0, -1.04], [0, 6.52, 0], [0.45, 0, 3.1]]}, {"site": "O1", "mean": -2.04, "tensor": [[-2.32, -0.19, 0.4], [-0.32, -2.27, -0.51], [0.41, -0.59, -1.55]]}, {"site": "O2", "mean": -1.86, "tensor": [[-1.72, 0.21, -0.23], [0.14, -2.45, 0.22], [-0.27, -0.08, -1.42]]}, {"site": "O3", "mean": -2.21, "tensor": [[-2.42, 0.59, 0.6], [0.42, -1.74, 0.54], [0.54, 0.82, -2.47]]}, {"site": "O4", "mean": -2.12, "tensor": [[-2.32, 0.37, 0.16], [0.25, -2.54, 0.68], [0.2, 0.81, -1.48]]}, {"site": "O5", "mean": -1.99, "tensor": [[-1.19, -0.26, -0.08], [0.05, -3.4, -0.03], [-0.33, -0.26, -1.37]]}, {"site": "O6", "mean": -1.74, "tensor": [[-2.53, 0.41, 0.36], [0.81, -1.63, -0.11], [0.08, 0.15, -1.05]]}]}, "ground_state": {"method": "r²SCAN", "program": "dft", "energy_above_hull_meV_per_atom": 175, "magnetic_order": "antiferromagnetic"}, "notes_on_the_results": {"notes": ["Where the gap without exact exchange is narrow or closed, as it is here, HSE06's electronic permittivity can be far off. In our test on PbS, as HSE06 relaxed it, it was 24% too low.", "The remaining notes are on the crystal's structure and ground state.", "The crystal's relaxation began in space group P-31c with 18 atoms in the primitive cell, and didn't keep that symmetry.", "The ground state's band edges weren't searched for again with spin–orbit coupling, so its gap with that may be too wide.", "Without a U, the gap in r²SCAN of a compound with moments on an open d shell can be several times too narrow."]}, "run_times": {"this_property": ["HSE06 single point (72 atoms, 12 k-points, spin-polarised): 15 min on 16 vCPUs (Intel Xeon).", "HSE06 DFPT permittivity and Born charges with their ground state (72 atoms, 12 k-points, further k-points of its own for the field's response, spin-polarised): 95 min on 32 vCPUs (Intel Xeon).", "Together these used 54 vCPU-hours."]}}